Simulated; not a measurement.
{"what": "The least recoil energy that knocks W off a surface, as in sputtering and in the ion step of plasma atomic layer etching", "surface": "bare W(100)", "kick": "It's given to the W atom, along the outward normal.", "series": "Other records change the material, its ending, the modifier, its coverage, the kicked atoms or the angle.", "method": "Born–Oppenheimer molecular dynamics in plane-wave PAW DFT, with r²SCAN in VASP, a cutoff of 400 eV and no dipole correction. It has a shifted 2×2 mesh, Gaussian smearing of 0.2 eV, whose free energy it follows, and the PAW file W.", "search": "The kicked atoms are given one common velocity, and the rest start still, at 0 K. Velocity Verlet moves them on VASP's forces, with no thermostat and a time step that keeps each move under about 0.1 Å. As bonds stretch, the electrons are solved again from spin-polarised starts, and a lower state is taken. A trial near the threshold then goes back to about where that state became the lower. The energy that it still gains is added to the outward motion of the kicked atoms and their ligands. A trial ends once the leading atom has turned back, or has come clear, with whatever it carries, by 2.5 Å more than the covalent radii's sum and at least 4 Å, or by 0.8 Å less once it's over the whole slab and pulled by under 0.2 eV/Å. One that does neither in 1.6 ps or 700 steps, or that nears the slab's next image, counts as not leaving. One that is clear counts as leaving if it has energy to spare. That is its kinetic energy along the normal, less the binding that remains and the numerical drift of the total energy, of which a hot molecule, or one with atoms that weren't kicked, is charged only its rise's share. The binding comes from the slab and the fragment calculated apart, each neutral and as it stands. Kicks are tried until one that takes it off and one that doesn't lie within 6%. That assumes that a stronger kick never does less, which can fail where the atom runs into others or can take them with it. Where that seemed likely, a weaker kick was tried too.", "limits": "This is one site and one direction, and counts only the first flight. What leaves is taken to be neutral, and the electrons stay in their lowest state that was found. Their total spin is free to change, which a real flight may be too quick for, and would then cost more. There are no vibrations, which would spread the threshold, and no spin–orbit coupling, which would lower it for a heavy open-shell atom. It isn't the ion energy at which sputtering begins, since an ion passes on only part of its energy, and that has to be turned outwards.", "check_against_measurements": "Three thresholds in r²SCAN were checked against electron-beam damage. A threshold's largest part is the energy to free an atom, which was checked by 24 elements' cohesive energies, without zero-point or spin–orbit terms. In r²SCAN those are a mean of 0.36 eV (6%) off, and the differences between elements 0.51 eV (25%), of which 94% have the right sign. The three thresholds meet the marks that were set beforehand, but those differences miss theirs, of 20%, so a comparison between elemental solids is rough. W's own cohesive energy is 8.06 eV, 9.4% under the measured one (Kittel, 2005).", "slab": "W₅₆, over 80 Å². The slab was cut from the bulk crystal, with 7 atomic layers. The lowest 2 are held at the bulk's places. Its lattice is r²SCAN+rVV10's, from our DFT code. Its free atoms were relaxed in r²SCAN in VASP, to a largest force of 0.04 eV/Å. The relaxation was local, and in this one cell, so it can miss a reconstruction of the real face.", "threshold_in_r²SCAN": {"eV": 8.55, "between_eV": [8.446, 8.911], "found": "where the spare energy vanishes, by interpolation", "the_W_leaves_just_above_it_as": "W", "ratio_to_the_frozen_removal_energy": 1.09}, "doubts": ["Some of these results are doubtful; see the notes after them."], "the_kicked_atoms": {"about": "In r²SCAN, before the kick. Bonds are judged by distance, up to 1.25 times the covalent radii's sum, but none is counted between a compound's cations, and only one for an H on a non-metal. Bader's charges scatter by about 0.1 e between like atoms.", "kicked_mass_Da": 183.8, "depth_of_the_W_under_the_highest_atom_Å": 0.0, "bonds_to_the_rest_Å": {"W–W": [2.62, 2.62, 2.62, 2.62, 3.01, 3.16, 3.16, 3.16, 3.16]}, "Bader_charges_e": {"the_kicked_W": -0.13, "mean_of_the_atoms_that_hold_it": {"W": -0.02}}, "the_slab's_moment_μB": 11.38}, "frozen_removal_energy": {"about": "The energy to take the kicked atoms far away with every atom frozen, theirs and the slab's, as single points on the r²SCAN structure. The slab and the free atoms are each neutral, and each the lowest that a few starting spins led to. The other methods start from r²SCAN's electronic states, and only rVV10 has long-range dispersion. Nothing relaxes, so it's more than a desorption energy.", "eV": {"r²SCAN": 7.83, "r²SCAN+rVV10": 8.21, "PBEsol": 9.19, "RPBE": 7.39}, "the_methods": "agree that it costs energy", "spread_eV": 1.8, "spread_%_of_r²SCAN's": 23.0, "moments_in_r²SCAN_μB": {"free W": 6, "the slab that is left": 9.53}, "note": "That is r²SCAN's lowest state of the free atom, but the real one's has 4 unpaired electrons, by ASE's table. The slab that is left has 0.1 μB in PBEsol and 0.0 μB in RPBE."}, "trials_in_r²SCAN": [{"kick_eV": 8.446, "outcome": "W comes clear, but would fall back", "after_fs": 390, "steps_calculated": 75, "highest_rise_Å": 4.32, "kinetic_energy_along_the_normal_eV": 0.1, "binding_that_remains_eV": 0.16, "spare_eV": -0.1, "drift_of_the_total_energy_%_of_the_kick": 0.4}, {"kick_eV": 8.911, "outcome": "W leaves", "after_fs": 300, "steps_calculated": 61, "highest_rise_Å": 4.45, "kinetic_energy_along_the_normal_eV": 0.55, "binding_that_remains_eV": 0.16, "spare_eV": 0.35, "drift_of_the_total_energy_%_of_the_kick": 0.4}, {"kick_eV": 11.26, "outcome": "W leaves", "after_fs": 195, "steps_calculated": 52, "highest_rise_Å": 4.56, "kinetic_energy_along_the_normal_eV": 3.08, "binding_that_remains_eV": 0.16, "spare_eV": 2.88, "drift_of_the_total_energy_%_of_the_kick": 0.4}], "the_slowest_flight_that_left": {"about": "In r²SCAN, after the kick of 8.911 eV. The rise, the kinetic energy and the pull are along the normal, for the centre of mass of the kicked atoms with any ligands that hung on them, less any that have broken away. Their moment is that within the PAW spheres, which hold only part of it.", "columns": ["fs", "rise_Å", "kinetic_energy_eV", "the_cell's_potential_energy_eV", "pull_back_eV_per_Å", "moment_μB"], "rows": [[17.16, 0.51, 7.82, 1.09, 3.3, 1.68], [37.05, 1.05, 5.98, 2.86, 3.41, 2.96], [60.09, 1.58, 4.33, 4.42, 2.74, 3.7], [82.45, 2.02, 3.24, 5.46, 2.21, 3.97], [114.15, 2.55, 2.21, 6.49, 1.67, 4.18], [150.06, 3.05, 1.49, 7.25, 1.25, 4.32], [192.06, 3.52, 0.99, 7.75, 0.83, 4.43], [246.06, 4.02, 0.68, 8.1, 0.43, 4.53]], "hardest_pull_eV_per_Å": 3.48, "at_a_rise_of_Å": 0.87, "as_W_comes_clear": {"angle_from_the_normal_deg": 0, "kinetic_energy_of_its_sideways_motion_eV": 0.0, "kinetic_energy_of_the_slab_eV": 0.35, "largest_move_of_an_atom_of_the_slab_Å": 0.14}}, "least_energy_of_a_particle_that_could_give_the_kick": {"about": "By the kinematics of one elastic head-on collision, from the r²SCAN threshold. They hold only for one direct hit from behind the atom, as by an electron that has crossed a thin foil, and aren't thresholds for a plasma's ions.", "an_ion_eV": {"He": 102.0, "Ne": 24.0, "Ar": 14.6, "Kr": 9.94, "Xe": 8.79}, "an_electron_keV": 486.0}, "tests_of_the_method": {"The frozen removal energy in r²SCAN on a shifted 4×4 mesh": {"eV": 7.84, "difference_eV": 0.01, "difference_%": 0.1}, "The whole search in PBEsol, on the slab relaxed in it at the same lattice": {"eV": 9.88, "difference_eV": 1.33, "difference_%": 15.6, "between_eV": [9.839, 10.38]}, "The whole search in RPBE, on the slab relaxed in it at the same lattice": {"eV": 8.32, "difference_eV": -0.23, "difference_%": -2.7, "between_eV": [8.305, 8.762]}}, "structure": {"about": "In Å, with atoms counted from 0.", "cell": [[8.942, 0.0, 0.0], [0.0, 8.942, 0.0], [0.0, 0.0, 23.5]], "symbols": ["W", "W", "W", "W", "W", "W", "W", "W", "W", "W", "W", "W", "W", "W", "W", "W", "W", "W", "W", "W", "W", "W", "W", "W", "W", "W", "W", "W", "W", "W", "W", "W", "W", "W", "W", "W", "W", "W", "W", "W", "W", "W", "W", "W", "W", "W", "W", "W", "W", "W", "W", "W", "W", "W", "W", "W"], "positions": [[0.0, 2.235, 2.0], [2.235, 4.471, 2.0], [0.0, 6.706, 2.0], [2.235, 0.0, 2.0], [4.471, 2.235, 2.0], [6.706, 4.471, 2.0], [4.471, 6.706, 2.0], [6.706, 0.0, 2.0], [0.0, 0.0, 3.581], [2.235, 2.235, 3.581], [0.0, 4.471, 3.581], [2.235, 6.706, 3.581], [4.471, 0.0, 3.581], [6.706, 2.235, 3.581], [4.471, 4.471, 3.581], [6.706, 6.706, 3.581], [0.0, 6.706, 5.141], [2.235, 0.0, 5.141], [0.0, 2.235, 5.141], [2.235, 4.471, 5.141], [4.471, 6.706, 5.141], [6.706, 0.0, 5.141], [4.471, 2.235, 5.141], [6.706, 4.471, 5.141], [0.0, 4.471, 6.735], [2.235, 6.706, 6.735], [0.0, 0.0, 6.735], [2.235, 2.235, 6.735], [4.471, 4.471, 6.735], [6.706, 6.706, 6.735], [4.471, 0.0, 6.735], [6.706, 2.235, 6.735], [0.0, 2.235, 8.266], [2.235, 4.471, 8.266], [0.0, 6.706, 8.266], [2.235, 0.0, 8.266], [4.471, 2.235, 8.266], [6.706, 4.471, 8.266], [4.471, 6.706, 8.266], [6.706, 0.0, 8.266], [0.0, 0.0, 9.914], [2.235, 2.235, 9.914], [0.0, 4.471, 9.915], [2.235, 6.706, 9.914], [4.471, 0.0, 9.914], [6.706, 2.235, 9.915], [4.471, 4.471, 9.914], [6.706, 6.706, 9.915], [0.0, 6.707, 11.273], [2.237, 0.0, 11.273], [0.0, 2.236, 11.273], [2.237, 4.47, 11.273], [4.47, 6.707, 11.273], [6.707, 0.0, 11.273], [4.47, 2.236, 11.273], [6.706, 4.47, 11.273]], "held_atoms": [0, 1, 2, 3, 4, 5, 6, 7, 8, 9, 10, 11, 12, 13, 14, 15], "kicked_atoms": [48], "direction_of_the_kick": [0, 0, 1], "moves_of_over_0.2_Å_by_the_end_of_the_trial_at_8.911_eV": {"W 48": [-0.01, 0.01, 4.45]}}, "notes_on_the_results": {"doubts": ["r²SCAN gives this metal's slab magnetic moments, which the real one probably lacks."]}, "run_times": ["r²SCAN relaxation in VASP (56 atoms): 2,707 s on 32 vCPUs (AMD EPYC).", "single point in VASP (r²SCAN), 7 runs (55 to 56 atoms): 994 to 3,950 s each on 32 vCPUs (AMD EPYC, Intel Xeon).", "single points of a free atom or molecule in VASP, in several spin states (r²SCAN) (1 atoms): 588 s on 16 vCPUs (AMD EPYC).", "a leg of a r²SCAN trajectory in VASP, 9 runs (56 atoms): 3,349 to 5,443 s each on 32 vCPUs (AMD EPYC, Intel Xeon).", "PBEsol relaxation in VASP (56 atoms): 591 s on 32 vCPUs (AMD EPYC).", "a leg of a PBEsol trajectory in VASP, 6 runs (56 atoms): 517 to 4,587 s each on 32 vCPUs (AMD EPYC, Intel Xeon).", "single point in VASP (PBEsol), 3 runs (55 atoms): 315 to 337 s each on 32 vCPUs (Intel Xeon).", "single points of a free atom or molecule in VASP, in several spin states (PBEsol) (1 atoms): 238 s on 16 vCPUs (AMD EPYC).", "RPBE relaxation in VASP (56 atoms): 1,308 s on 32 vCPUs (Intel Xeon).", "a leg of a RPBE trajectory in VASP, 3 runs (56 atoms): 520 to 4,594 s each on 32 vCPUs (Intel Xeon).", "single point in VASP (RPBE), 2 runs (55 atoms): 290 to 331 s each on 32 vCPUs (AMD EPYC, Intel Xeon).", "single points of a free atom or molecule in VASP, in several spin states (RPBE) (1 atoms): 313 s on 16 vCPUs (AMD EPYC).", "single points in VASP (r²SCAN, r²SCAN+rVV10, PBEsol, RPBE), 2 runs (55 to 56 atoms): 1,165 to 1,433 s each on 32 vCPUs (Intel Xeon).", "single points of a free atom or molecule in VASP, in several spin states (r²SCAN, r²SCAN+rVV10, PBEsol, RPBE) (1 atoms): 1,094 s on 16 vCPUs (AMD EPYC).", "r²SCAN single point in VASP, with Bader's charges by critic2 (56 atoms): 2,350 s on 32 vCPUs (AMD EPYC)."]}